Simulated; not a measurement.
{"material": "amorphous Sb₄₉Si₁₁Te₄₀", "family": "selector and phase-change alloys", "design": {"base": "Sb", "second": "Si", "second_percent": 11, "third": "Te", "third_percent": 40, "fourth": null, "fourth_percent": 0}, "nominal_atomic_percent": {"Sb": 49.0, "Si": 11.0, "Te": 40.0}, "method": "One cell of this glass, which learned potentials quenched from the melt and DFT then relaxed. One cell's values scatter about the glass's. The melts were cooled under a load, which was chosen to bring six trial glasses near their measured densities. So fast a quench leaves more disorder than a real glass has, and the composition may really crystallise or unmix. VASP then calculated the cells in r²SCAN+rVV10 at one k-point, without spin. A cell counts as relaxed if no force is over 0.15 eV/Å. A learned potential proposes how the ions follow a strain or a field, and directions in which it slides are pinned. That can leave one cell's modulus a fifth too high. The moduli are Voigt's averages, an upper bound. Neighbours are counted within 0.4 Å of the sum of their covalent radii but not across four-membered rings, and their means are over the atoms. The mean bond length averages each kind of bond's median. The formation energy is from the elements' crystals and molecules, whose runs had their own cutoff and k-meshes, with no correction. The electrons' responses are plain r²SCAN's. The spectrum is of independent electrons on a finer mesh, with the empty bands raised by HSE06's shift. Tauc's line is fitted where α is 100,000 to 400,000 per cm. The index is at 1550 nm, from that spectrum alone. The index leaves out the defects' absorption, below the Tauc gap or under 0.25 eV in r²SCAN. A nearly gapless cell's index can be a fifth from the others'.", "check_against_measurements": {"summary": "Against measurements on chalcogenide films and glasses, this method's mean error, and its root-mean-square error in a change, were: density 3% low and 4% (32 cases, and 1 with no value); Young's modulus 14% low and 20% (32 cases); index 7% high and 11% (18 cases); dielectric constant κ 4% high and 24% (8 cases, and 2 with no value); Tauc gap 22% low and 29% (27 cases). Over amorphous materials of all sorts, they were 1% high and 2% for 50 bond lengths, and 1% high and 13% for 53 coordination numbers. Between like materials the Tauc gap did no better than predicting no change. There were too few cases to judge dielectric constant κ. No formation energy or thermal conductivity was compared.", "properties": {"density": {"bar": "met", "least_change_taken_as_resolved": "10%"}, "Young's modulus": {"bar": "missed, with an error in a change of 20%, against a bar of 13% and 44% for predicting no change", "least_change_taken_as_resolved": "22%"}, "refractive index": {"bar": "missed, with an error in a change of 11%, against a bar of 3.5% and 22% for predicting no change", "least_change_taken_as_resolved": "13%"}, "mean bond length": {"bar": "missed, with an error in a change of 2.7% among films, against a bar of 2% and 22% for predicting no change", "least_change_taken_as_resolved": "4%"}, "mean coordination number": {"bar": "missed, with an error in a change of 13% (15% among films), against a bar of 10% and 69% for predicting no change", "least_change_taken_as_resolved": "17%"}}, "failed": {"Tauc gap, between like materials": "an error in a change of 29%, against a bar of 9% and 24% for predicting no change"}}, "atoms_in_the_cell": {"Sb": 48, "Si": 11, "Te": 39}, "density_g_per_cm3": 5.613, "youngs_modulus_gpa": 24.337, "mean_coordination": 2.857, "mean_bond_length_angstrom": 2.8, "formation_energy_ev_per_atom": 0.066, "refractive_index": 5.138, "tauc_gap_ev": 0.499, "bulk_modulus_gpa": 18.164, "shear_modulus_gpa": 9.531, "hse06_gap_between_levels_at_gamma_ev": 0.669, "failures": ["It gave no response to a field. Its Born charges missed their sum rule by over 0.1 e an atom, as a stalled run's can, and it is left out."], "structure_from_the_learned_potential": {"cubic_cell_side_angstrom": 14.795, "positions_angstrom": {"Sb": [[11.934, 6.481, 13.435], [4.48, 0.804, 14.187], [14.019, 0.804, 8.968], [8.756, 2.733, 10.292], [7.842, 8.323, 13.851], [11.814, 11.099, 3.823], [7.053, 12.984, 1.152], [8.903, 11.627, 11.079], [6.704, 4.075, 8.815], [0.628, 10.104, 3.098], [7.144, 3.622, 4.405], [11.795, 12.162, 11.012], [6.267, 2.402, 12.543], [7.775, 10.499, 2.503], [11.545, 4.351, 4.16], [2.62, 2.903, 0.079], [0.818, 14.251, 12.848], [6.055, 6.184, 10.75], [2.937, 9.45, 1.506], [14.382, 8.258, 8.559], [8.263, 14.763, 9.612], [9.139, 0.432, 6.111], [6.097, 10.984, 9.569], [5.662, 13.934, 3.836], [12.845, 6.902, 4.699], [3.452, 5.667, 3.731], [5.475, 13.997, 8.285], [11.092, 14.27, 9.159], [5.299, 9.795, 3.941], [11.068, 4.874, 0.892], [5.066, 11.469, 12.243], [10.768, 2.814, 8.252], [1.418, 6.381, 14.196], [9.566, 1.306, 3.386], [6.131, 12.173, 6.056], [7.607, 11.209, 13.615], [7.295, 8.236, 9.153], [6.561, 1.653, 6.64], [4.856, 8.379, 6.546], [12.142, 1.453, 11.079], [8.283, 6.387, 3.187], [9.791, 13.714, 1.786], [2.261, 3.903, 10.982], [13.429, 1.544, 1.484], [2.22, 8.35, 10.187], [10.323, 6.894, 8.407], [12.045, 5.008, 9.68], [9.115, 8.75, 11.276]], "Si": [[11.653, 10.19, 6.245], [13.751, 10.232, 14.65], [3.23, 2.094, 3.873], [2.111, 8.869, 13.905], [9.425, 12.028, 3.71], [10.941, 7.966, 6.138], [4.443, 0.822, 5.388], [12.142, 0.906, 3.746], [3.353, 13.112, 2.985], [10.368, 8.278, 14.52], [8.653, 12.707, 5.806]], "Te": [[1.898, 0.377, 2.535], [9.846, 11.364, 7.637], [5.336, 5.287, 5.815], [0.835, 3.102, 8.676], [2.933, 14.572, 7.055], [14.436, 12.129, 1.34], [0.299, 6.035, 11.636], [2.338, 7.78, 5.404], [0.381, 13.357, 10.196], [5.819, 7.454, 2.283], [13.822, 4.28, 1.986], [0.464, 10.299, 12.571], [4.052, 4.97, 13.541], [9.442, 4.568, 6.39], [4.3, 8.701, 12.592], [4.752, 2.281, 9.833], [3.664, 12.046, 0.703], [1.64, 3.73, 4.821], [10.522, 8.049, 2.246], [12.178, 14.127, 13.016], [14.036, 5.856, 7.069], [7.444, 14.523, 12.306], [2.172, 11.791, 4.75], [4.98, 3.083, 2.353], [9.932, 5.334, 11.726], [7.906, 2.444, 0.182], [3.46, 10.336, 8.362], [0.432, 2.323, 12.911], [3.412, 14.598, 11.808], [7.973, 5.189, 0.282], [11.077, 2.145, 14.786], [8.542, 8.34, 5.414], [14.07, 10.528, 6.926], [3.63, 6.119, 9.166], [13.955, 7.953, 0.889], [12.75, 13.563, 4.996], [11.293, 10.634, 14.148], [13.006, 2.395, 5.606], [11.962, 8.646, 10.087]]}}, "structure_relaxed_by_dft": {"cubic_cell_side_angstrom": 14.877, "positions_angstrom": {"Sb": [[11.96, 6.492, 13.467], [4.649, 0.697, 14.096], [14.143, 0.729, 8.978], [8.717, 2.825, 10.025], [7.958, 8.445, 13.919], [11.947, 11.074, 3.953], [7.1, 12.974, 1.187], [8.909, 11.785, 11.128], [6.593, 4.169, 8.682], [0.674, 10.181, 3.244], [6.994, 3.916, 4.269], [11.811, 12.224, 10.962], [6.388, 2.492, 12.701], [7.965, 10.404, 2.416], [11.885, 4.381, 4.069], [2.718, 2.753, 14.87], [0.933, 14.18, 12.875], [6.049, 6.145, 10.809], [2.934, 9.569, 1.524], [14.411, 8.263, 8.811], [8.3, 14.82, 9.808], [9.125, 0.408, 6.029], [5.933, 10.966, 9.677], [5.642, 14.062, 3.79], [13.024, 6.958, 4.849], [3.122, 5.955, 3.712], [5.507, 14.184, 8.195], [11.103, 14.398, 9.128], [5.434, 9.811, 3.74], [11.182, 4.889, 0.907], [5.034, 11.453, 12.396], [10.792, 2.834, 8.067], [1.446, 6.424, 14.404], [9.624, 1.304, 3.35], [6.089, 12.241, 5.977], [7.663, 11.348, 13.669], [7.215, 8.315, 9.215], [6.572, 1.605, 6.684], [5.201, 8.444, 6.297], [12.283, 1.443, 11.096], [8.146, 6.36, 2.955], [9.848, 13.753, 1.802], [2.303, 3.923, 11.136], [13.464, 1.406, 1.432], [2.197, 8.422, 10.364], [10.249, 6.798, 8.467], [12.049, 4.946, 9.719], [9.101, 8.903, 11.296]], "Si": [[11.677, 10.18, 6.398], [13.848, 10.226, 14.799], [3.216, 2.267, 3.909], [2.11, 8.917, 14.016], [9.546, 12.007, 3.709], [10.988, 7.943, 6.246], [4.48, 0.923, 5.32], [12.199, 0.83, 3.77], [3.289, 13.284, 3.025], [10.506, 8.375, 14.6], [8.654, 12.738, 5.762]], "Te": [[1.943, 0.531, 2.469], [9.802, 11.426, 7.672], [5.13, 5.538, 5.745], [0.812, 3.056, 8.788], [2.938, 14.854, 7.028], [14.506, 12.145, 1.413], [0.242, 5.907, 11.89], [2.45, 8.113, 5.649], [0.457, 13.389, 10.179], [5.642, 7.463, 2.063], [14.105, 4.11, 2.005], [0.38, 10.257, 12.653], [4.132, 4.87, 13.552], [9.528, 4.655, 6.283], [4.358, 8.701, 12.783], [4.847, 2.276, 9.988], [3.548, 12.189, 0.733], [1.768, 3.837, 5.185], [10.773, 8.086, 2.182], [12.342, 14.177, 12.961], [14.201, 5.896, 7.224], [8.211, 0.166, 12.619], [2.037, 12.073, 4.836], [4.704, 3.623, 2.36], [10.073, 5.053, 11.88], [7.525, 2.259, 0.578], [3.3, 10.515, 8.73], [0.471, 2.162, 13.006], [3.511, 14.594, 11.718], [8.202, 4.93, 0.234], [11.251, 2.228, 14.766], [8.639, 8.319, 5.331], [14.096, 10.523, 7.155], [3.595, 6.102, 9.325], [14.141, 7.913, 0.957], [12.671, 13.611, 5.169], [11.439, 10.741, 14.207], [13.19, 2.338, 5.579], [11.858, 8.527, 10.28]]}}, "run_times": ["melt and quench on a learned NEP in LAMMPS, and an anneal on PET-MAD-S 1.6, 6 runs (98 to 102 atoms): 1,244 to 1,306 s each on 4 vCPUs (AMD EPYC).", "r²SCAN+rVV10 relaxation in VASP, 6 runs (98 to 102 atoms): 527 to 1,516 s each on 16 vCPUs (AMD EPYC).", "r²SCAN response to a field in VASP (98 atoms): 13,899 s on 16 vCPUs (AMD EPYC).", "r²SCAN+rVV10 elastic constants in VASP, 6 runs (98 to 102 atoms): 1,017 to 1,849 s each on 16 vCPUs (AMD EPYC).", "HSE06 levels in VASP, 4 runs (98 to 102 atoms): 159 to 242 s each on 16 vCPUs (AMD EPYC).", "r²SCAN optical spectrum in VASP, 4 runs (98 to 102 atoms): 615 to 1,364 s each on 16 vCPUs (AMD EPYC).", "r²SCAN response to a field in VASP, with no result, 3 runs: 116 to 132 s each on 16 vCPUs (AMD EPYC)."]}